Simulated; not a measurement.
{"formula": "PtIn10S10", "space_group": "Pbam", "property": "band gap", "method": {"name": "HSE06, without phonons or spin–orbit coupling, but for the values that name the coupling", "program": "dft", "known_error": "In our tests on nine compounds of Pd, Pt or Ir without moments, none an oxide, fluoride or chloride, HSE06 missed the measured gap by 0.3 eV on average, either way."}, "notes": ["The change that spin–orbit coupling makes to the gap is from HSE06 made self-consistent with it.", "Coordinates of k are in the reciprocal axes of the conventional cell."], "caution": "The crystal's structure or ground state is in some doubt; see the notes after the results.", "structure": {"cell": {"a": 11.43, "b": 11.96, "c": 7.361}, "sites": [["Pt", "2a", 0, 0, 0], ["In", "4f", 0, 0.5, 0.2681], ["In", "4g", 0.1666, 0.1517, 0], ["In", "4h", 0.1419, 0.2197, 0.5], ["In", "8i", 0.1248, 0.9061, 0.2503], ["S", "4g", 0.1107, 0.6093, 0], ["S", "4h", 0.0752, 0.7671, 0.5], ["S", "4h", 0.2213, 0.0331, 0.5], ["S", "8i", 0.1678, 0.3244, 0.2193]], "relaxed_in": "r²SCAN+rVV10", "starting_structure": "a calculated one from the Open Quantum Materials Database"}, "values": {"band_gap_eV": 0.35, "gap_type": "direct", "valence_top_at": "zone-boundary point k = (0, 0, 0.5)", "conduction_bottom_at": "zone-boundary point k = (0, 0, 0.5)", "least_direct_gap_eV": 0.35, "band_gap_with_spin_orbit_eV": 0.33, "least_direct_gap_with_spin_orbit_eV": 0.33}, "ground_state": {"method": "r²SCAN+rVV10", "program": "dft", "energy_above_hull_meV_per_atom": 28, "band_gap_eV": 0.15, "band_gap_with_spin_orbit_eV": 0.14, "magnetic_order": "none"}, "notes_on_the_results": {"notes": ["The coupling changes the ground state's gap by at most a third, and on average narrows its direct gaps by under a third of the least one, so the bands are taken not to be inverted by it.", "That run has a finer k-mesh, on which the gap without the coupling is 0.33 eV.", "The remaining notes are on the crystal's structure and ground state.", "The ground state's band edges weren't searched for again with spin–orbit coupling, so its gap with that may be too wide."]}, "run_times": {"this_property": ["HSE06 single point with band energies, 6 runs (42 atoms): from 25 s (4 k-points, bands at 4 k-points) to 72 s (12 k-points, bands at 6 k-points) on 32 vCPUs, summing to 5.3 min.", "HSE06 single point, 2 runs (42 atoms): 34 s (4 k-points) and 52 s (12 k-points) on 32 vCPUs.", "HSE06+SOC single point with band energies, 3 runs (42 atoms, 12 k-points): from 13 min (bands at 1 k-point) to 57 min (bands at 5 k-points) on 8 vCPUs, summing to 95 min.", "Together these used 16 vCPU-hours."]}}